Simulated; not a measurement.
{"formula": "NiV2O6·4H2O", "space_group": "C2/c", "property": "effective masses", "method": {"name": "r²SCAN+U without spin–orbit coupling or phonons, as the bare bands' conductivity masses, averaged over each edge's carriers at 300 K", "program": "The DFT code and BoltzTraP2 26.3.1"}, "notes": ["A carrier's mass is the harmonic mean over directions.", "The distance to the next band is the least at one k-point, among the states within 0.1 eV of the edge.", "The moments are held in their order, which a real crystal may have lost at 300 K. Another order, even of nearly the same energy, can halve or double a heavy mass.", "Values are capped at 50 mₑ. A heavier mass is only rough, and the interpolation's noise can make it far too light.", "These masses can depend strongly on the U, and with the same U two codes differed by a quarter in one of our tests. Real carriers in such a crystal may hop as small polarons, which are left out.", "Coordinates of k are in the reciprocal axes of the conventional cell.", "The remaining notes are on the crystal's structure and ground state.", "In our tests on oxides of divalent Mn or Ni, the gap in r²SCAN with a U was mostly too narrow, by up to 1.8 eV.", "r²SCAN+U can choose the wrong magnetic order, or give one to a crystal that really has none."], "caution": "Some of these results are doubtful; see the notes after them.", "values": {"electron_mass_mₑ": 9.1, "electron_masses_by_direction_mₑ": {"along c": 3.8, "along b": 29, "normal to the bc plane": 34}, "electron_density_of_states_mass_mₑ": 10, "effective_density_of_conduction_states_at_300_K_per_cm3": 8.1e+20, "conduction_bottom_at": "zone-boundary point k = (0.5, 0.5, 0)", "distance_to_the_next_conduction_band_of_its_spin_eV": 0.01, "hole_mass_mₑ": "over 50", "hole_masses_by_direction_mₑ": {"at 6° from the normal to the bc plane": 40, "along b": "over 50", "at 6° from c": "over 50"}, "hole_density_of_states_mass_mₑ": 18, "effective_density_of_valence_states_at_300_K_per_cm3": 2e+21, "valence_top_at": "zone-boundary point k = (0, 0, 0.5)", "distance_to_the_next_valence_band_of_its_spin_eV": 0.23}, "structure": {"cell": {"a": 13.422, "b": 9.599, "c": 6.849, "beta": 112.04}, "sites": [["Ni", "4c", 0.25, 0.25, 0], ["V", "8f", 0.1046, 0.0315, 0.1941], ["O", "8f", 0.059, 0.0477, 0.4257], ["O", "8f", 0.1153, 0.3337, 0.7884], ["O", "8f", 0.1269, 0.3954, 0.4157], ["O", "8f", 0.1563, 0.1833, 0.1704], ["O", "8f", 0.2083, 0.0714, 0.8234], ["H", "8f", 0.1018, 0.4296, 0.8197], ["H", "8f", 0.1131, 0.3376, 0.6433], ["H", "8f", 0.1345, 0.326, 0.3177], ["H", "8f", 0.199, 0.43, 0.4939]], "relaxed_in": "r²SCAN+U (U = 2.4 eV on Ni and 1 eV on V)", "starting_structure": "a calculated one from the Materials Project"}, "ground_state": {"method": "r²SCAN+U", "program": "dft", "energy_above_hull_meV_per_atom": 15, "magnetic_order": "antiferromagnetic", "kind_of_order_is_decided_in_this_method": false}, "notes_on_the_results": {"notes": ["Holes, whose edge lies at the zone-boundary point k = (0, 0, 0.5): 40.2 mₑ at 6° from the normal to the bc plane, 71 along b and 110 at 6° from c, with a harmonic mean of 62. Their density-of-states mass, with all bands and valleys, is 18.5 mₑ. At the edge's own wavevector, the next band of its spin lies 0.40 eV lower. Among the states within 0.1 eV of the edge, that vertical distance falls to about 0.23 eV.", "HSE06 puts the valence top near k = (0, 0, 0.33), so the holes' masses may differ from these.", "The remaining notes are on the crystal's structure and ground state.", "The magnetic order is undecided, since the lowest states are too close to rank with confidence.", "The gap depends on the order: in r²SCAN+U and on the same k-points, another state, with a net moment of 2.0 μB per formula unit, has a gap that is 0.10 eV narrower."], "on_the_method": {"known_error": "We have no test on magnets or on bands as narrow as its electrons' and holes', whose masses depend strongly on the functional and the U, and whose real carriers often hop as small polarons."}}, "run_times": {"this_property": ["r²SCAN+U single point with band energies, 6 runs (42 atoms, 120 k-points, spin-polarised): from 47 s (bands at 2 k-points) to 2.9 min (bands at 320 k-points) on 16 vCPUs (AMD EPYC), summing to 12 min.", "BoltzTraP2, band interpolation and Boltzmann transport (42 atoms, 20 bands, 591 irreducible k-points): 9 s on 4 vCPUs (AMD EPYC).", "Together these used 3.1 vCPU-hours."]}}